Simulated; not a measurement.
{"material": "Mo₃Ge on N-terminated diamond(110)", "family": "contacts to diamond", "design": {"semiconductor": "diamond", "face": "(110)", "contact": "Mo3Ge", "termination": "N"}, "name": "Mo₃Ge on N-terminated diamond(110)", "semiconductor": "diamond", "semiconductor_face": "(110)", "contact": "Mo3Ge", "contact_structure": "A15", "contact_space_group": "Pm-3n", "spin": "none, so any magnetic order is left out", "terminating_element": "N", "segregated_element": null, "method": "Periodic cells of alternating semiconductor and contact, each with two interfaces and its own orientation of the contact, which takes the strain. The learned potential PET-MAD chose each cell's endings and arrangement. Our DFT code then relaxed all but the semiconductor's middle in r²SCAN (PAW, 480 eV). A barrier joins r²SCAN's Fermi level to the bulk's HSE06 band edges through the electrostatic potential in that middle, with spin–orbit coupling in the valence edge. It and the interface energy are means of the cell's two interfaces. The interface energy is against the bulk semiconductor and the strained contact, whose strain energy is the learned potential's, at the chemical potentials given, which are in the middle of any range that is left free, and against the pure element for any added atoms. That with no reservoir has each cell at the potentials that favour it least, of those that the two crystals allow. A relaxation has settled once its forces are under 0.12 eV/Å and the next step promises under 0.03 eV, or once they are under 0.35 eV/Å and two steps have gained under 0.03 eV.", "check_against_measurements": {"summary": "This method failed its comparison with measurements on such contacts. Against published hole barriers of 38 contacts on bare or terminated diamond, it was 0.62 eV off (root mean square), and 0.31 eV too high on average. The difference between two contacts or terminations was 0.66 eV off, which ties with the 0.67 eV of predicting none. Compounds and interface energies are unchecked. That comparison came before terminated faces were made to keep their order, and a rerun of most of those cases was no better. The calculated gap is 5.30 eV, against a measured 5.47 (as quoted by Baumann and Nemanich, Journal of Applied Physics 83, 2072, 1998). So these values are this method's, and aren't known to be a real contact's.", "properties": {}}, "notes": ["with one cell, the barrier is that of the arrangement found, and another search could give a different one", "every interface is clean and at 0 K; the search lets the outer 3 to 4 Å of each crystal mix, which for a reactive metal can take up most or all of the contact, as that may be only 11 Å thick", "the search is short and can miss the lowest arrangement, and the barriers have no image lowering or band bending", "the k-mesh is shifted to leave out the zone's centre, so states at a band's very edge aren't sampled; a negative barrier means that the Fermi level lies in the band, and its size is rough", "VASP supplied the band edges' small steps from the k-mesh to the true extrema, and the spin–orbit shift", "each face has one terminating atom for each of its outer atoms, and the search favoured arrangements that keep that layer on it under the contact"], "electron_barrier_eV": 2.68, "hole_barrier_eV": 2.61, "hse06_band_gap_eV": 5.3, "interface_energy_J_per_m2": 5.79, "interface_energy_with_no_reservoir_J_per_m2": 5.83, "values_are": "means over the cells", "cells_without_a_result": 0, "barrier_standard_error_eV": 0.17, "barrier_standard_error_is": "from the 0.17 eV by which such a contact's cells usually scatter", "chemical_potentials_against_the_elements_eV": {"C": 0.0, "Mo": -0.11, "Ge": -0.32}, "cells": [{"contact_face": "(110)", "contact_strains_percent": [2.1, 2.1], "area_angstrom2": 35.9, "formula": "C120Ge8Mo26N16", "electron_barrier_eV": 2.68, "hole_barrier_eV": 2.61, "interface_energy_J_per_m2": 5.79, "rough_electron_barriers_at_the_semiconductors_upper_and_lower_faces_from_the_field_in_its_middle_eV": [2.8, 2.57], "k_mesh": [6, 4, 1], "largest_force_eV_per_angstrom": 0.199, "relaxation_settled": true, "thickest_mixed_layer_angstrom": 0.0, "contact_atoms": 34, "contact_atoms_over_3.6_angstrom_from_the_semiconductors": 26, "structure_from_the_learned_potential": {"lattice_angstrom": [[5.035, 0.0, 0.0], [0.0, 7.121, 0.0], [-1.094, -3.521, 36.384]], "species": ["Mo", "Mo", "Ge", "Ge", "Mo", "Mo", "Mo", "Mo", "N", "N", "N", "N", "N", "N", "N", "N", "C", "C", "C", "C", "C", "C", "C", "C", "C", "C", "C", "C", "C", "C", "C", "C", "C", "C", "C", "C", "C", "C", "C", "C", "C", "C", "C", "C", "C", "C", "C", "C", "C", "C", "C", "C", "C", "C", "C", "C", "C", "C", "C", "C", "C", "C", "C", "C", "C", "C", "C", "C", "C", "C", "C", "C", "C", "C", "C", "C", "C", "C", "C", "C", "C", "C", "C", "C", "C", "C", "C", "C", "C", "C", "C", "C", "C", "C", "C", "C", "C", "C", "C", "C", "C", "C", "C", "C", "C", "C", "C", "C", "C", "C", "C", "C", "C", "C", "C", "C", "C", "C", "C", "C", "C", "C", "C", "C", "C", "C", "C", "C", "C", "C", "C", "C", "C", "C", "C", "C", "N", "N", "N", "N", "N", "N", "N", "N", "Mo", "Mo", "Mo", "Mo", "Ge", "Ge", "Mo", "Mo", "Mo", "Mo", "Mo", "Mo", "Ge", "Ge", "Mo", "Mo", "Mo", "Mo", "Mo", "Mo", "Ge", "Ge", "Mo", "Mo", "Mo", "Mo"], "cartesian_positions_angstrom": [[1.031, 6.895, -13.333], [3.527, 1.707, -13.235], [1.029, 2.515, -12.486], [3.625, 5.986, -12.446], [1.244, 5.094, -11.575], [4.119, 3.681, -11.011], [4.719, 0.678, -10.922], [2.126, 0.602, -10.915], [0.371, 2.902, -9.466], [2.99, 2.846, -9.464], [0.852, 1.615, -9.446], [4.125, 5.131, -9.441], [3.381, 1.534, -9.442], [1.614, 5.272, -9.436], [4.596, 6.37, -9.426], [2.139, 6.451, -9.361], [2.705, 3.555, -8.204], [1.434, 4.475, -8.19], [0.185, 3.575, -8.183], [3.94, 4.458, -8.159], [1.063, 0.894, -8.146], [4.847, 7.089, -8.141], [3.595, 0.873, -8.141], [2.345, 7.124, -8.101], [2.54, 2.669, -6.94], [3.754, 1.79, -6.928], [0.02, 2.686, -6.926], [1.287, 5.34, -6.917], [1.22, 1.798, -6.922], [3.796, 5.343, -6.913], [5.011, 6.219, -6.908], [2.488, 6.229, -6.89], [2.511, 3.562, -5.671], [1.255, 4.446, -5.663], [5.034, 3.561, -5.656], [3.773, 4.44, -5.667], [3.776, 0.892, -5.66], [0.001, 7.125, -5.658], [1.258, 0.892, -5.664], [2.517, 0.004, -5.646], [2.515, 2.673, -4.411], [-0.001, 2.667, -4.399], [1.258, 5.344, -4.404], [1.259, 1.782, -4.406], [3.776, 5.334, -4.408], [3.773, 1.784, -4.403], [5.031, 6.232, -4.404], [2.522, 6.231, -4.399], [0.0, 0.0, -3.147], [3.777, 4.451, -3.147], [0.0, 3.561, -3.147], [3.777, 0.89, -3.147], [2.518, 0.0, -3.147], [1.259, 4.451, -3.147], [2.518, 3.561, -3.147], [1.259, 0.89, -3.147], [1.259, 1.78, -1.888], [0.0, 6.231, -1.888], [1.259, 5.341, -1.888], [0.0, 2.67, -1.888], [3.777, 1.78, -1.888], [2.518, 6.231, -1.888], [3.777, 5.341, -1.888], [2.518, 2.67, -1.888], [2.518, 3.561, -0.629], [1.259, 0.89, -0.629], [2.518, 0.0, -0.629], [1.259, 4.451, -0.629], [0.0, 3.561, -0.629], [3.777, 0.89, -0.629], [0.0, 0.0, -0.629], [3.777, 4.451, -0.629], [3.777, 5.341, 0.629], [2.518, 2.67, 0.629], [3.777, 1.78, 0.629], [2.518, 6.231, 0.629], [1.259, 5.341, 0.629], [0.0, 2.67, 0.629], [1.259, 1.78, 0.629], [0.0, 6.231, 0.629], [0.0, 0.0, 1.888], [3.777, 4.451, 1.888], [0.0, 3.561, 1.888], [3.777, 0.89, 1.888], [2.518, 0.0, 1.888], [1.259, 4.451, 1.888], [2.518, 3.561, 1.888], [1.259, 0.89, 1.888], [1.259, 1.78, 3.147], [0.0, 6.231, 3.147], [1.259, 5.341, 3.147], [0.0, 2.67, 3.147], [3.777, 1.78, 3.147], [2.518, 6.231, 3.147], [3.777, 5.341, 3.147], [2.518, 2.67, 3.147], [2.516, 0.002, 4.398], [1.258, 4.45, 4.397], [5.033, 0.003, 4.399], [3.773, 4.451, 4.399], [2.516, 3.557, 4.405], [5.033, 3.56, 4.409], [3.775, 0.892, 4.409], [1.256, 0.891, 4.411], [2.516, 6.236, 5.644], [3.776, 5.34, 5.646], [1.259, 5.337, 5.645], [5.036, 6.234, 5.646], [2.514, 2.666, 5.676], [5.032, 2.668, 5.677], [1.254, 1.788, 5.677], [3.775, 1.785, 5.683], [3.769, 4.436, 6.895], [2.521, 0.024, 6.893], [5.038, 0.015, 6.901], [1.255, 4.433, 6.894], [2.513, 3.545, 6.937], [1.259, 0.905, 6.942], [-0.006, 3.547, 6.942], [3.784, 0.902, 6.951], [2.521, 6.236, 8.09], [1.257, 5.352, 8.091], [3.765, 5.351, 8.097], [5.04, 6.223, 8.107], [2.5, 2.657, 8.266], [-0.014, 2.66, 8.267], [1.257, 1.786, 8.274], [3.774, 1.784, 8.286], [1.221, 4.517, 9.325], [3.723, 4.502, 9.32], [2.556, 7.044, 9.357], [0.052, 7.046, 9.362], [2.473, 3.632, 9.469], [4.993, 3.669, 9.472], [1.291, 0.794, 9.508], [3.827, 0.772, 9.533], [2.623, 6.192, 10.487], [3.556, 5.31, 10.506], [1.17, 5.365, 10.513], [0.194, 6.235, 10.551], [4.988, 3.307, 10.854], [2.475, 3.236, 10.891], [1.255, 1.113, 10.925], [3.852, 1.077, 10.956], [3.752, 4.163, 12.182], [1.172, 4.135, 12.192], [2.53, 1.663, 12.22], [0.072, 0.249, 12.259], [2.475, 6.148, 13.594], [4.99, 2.488, 13.805], [4.976, 5.342, 14.494], [2.472, 3.368, 14.539], [1.23, 0.758, 15.357], [3.72, 0.755, 15.363], [2.471, 5.201, 16.205], [4.99, 3.53, 16.245], [2.475, 2.55, 17.09], [4.994, 6.138, 17.088], [4.993, 1.666, 17.913], [2.476, 7.023, 17.93], [1.213, 4.349, 18.796], [3.721, 4.349, 18.8], [2.479, 1.668, 19.661], [4.992, 7.015, 19.666], [2.464, 6.127, 20.522], [4.999, 2.536, 20.498], [4.977, 5.208, 21.344], [2.458, 3.5, 21.396], [1.23, 0.762, 22.292], [3.742, 0.759, 22.224]]}, "structure_relaxed_in_r2scan": {"lattice_angstrom": [[5.035, 0.0, 0.0], [0.0, 7.121, 0.0], [-1.048, -3.614, 36.448]], "species": ["Mo", "Mo", "Ge", "Ge", "Mo", "Mo", "Mo", "Mo", "N", "N", "N", "N", "N", "N", "N", "N", "C", "C", "C", "C", "C", "C", "C", "C", "C", "C", "C", "C", "C", "C", "C", "C", "C", "C", "C", "C", "C", "C", "C", "C", "C", "C", "C", "C", "C", "C", "C", "C", "C", "C", "C", "C", "C", "C", "C", "C", "C", "C", "C", "C", "C", "C", "C", "C", "C", "C", "C", "C", "C", "C", "C", "C", "C", "C", "C", "C", "C", "C", "C", "C", "C", "C", "C", "C", "C", "C", "C", "C", "C", "C", "C", "C", "C", "C", "C", "C", "C", "C", "C", "C", "C", "C", "C", "C", "C", "C", "C", "C", "C", "C", "C", "C", "C", "C", "C", "C", "C", "C", "C", "C", "C", "C", "C", "C", "C", "C", "C", "C", "C", "C", "C", "C", "C", "C", "C", "C", "N", "N", "N", "N", "N", "N", "N", "N", "Mo", "Mo", "Mo", "Mo", "Ge", "Ge", "Mo", "Mo", "Mo", "Mo", "Mo", "Mo", "Ge", "Ge", "Mo", "Mo", "Mo", "Mo", "Mo", "Mo", "Ge", "Ge", "Mo", "Mo", "Mo", "Mo"], "cartesian_positions_angstrom": [[0.988, 6.976, -13.364], [3.52, 1.793, -13.225], [1.047, 2.539, -12.523], [3.607, 6.043, -12.479], [1.183, 5.166, -11.651], [4.246, 3.64, -11.015], [4.685, 0.713, -10.96], [2.114, 0.602, -10.931], [0.389, 2.883, -9.455], [2.966, 2.854, -9.454], [0.855, 1.585, -9.447], [4.17, 5.133, -9.447], [3.354, 1.555, -9.431], [1.677, 5.228, -9.467], [4.58, 6.388, -9.421], [2.13, 6.448, -9.369], [2.712, 3.549, -8.201], [1.45, 4.473, -8.207], [0.192, 3.56, -8.186], [3.958, 4.457, -8.168], [1.06, 0.888, -8.148], [4.843, 7.094, -8.145], [3.591, 0.879, -8.138], [2.339, 7.122, -8.11], [2.542, 2.672, -6.938], [3.753, 1.788, -6.924], [0.029, 2.676, -6.925], [1.29, 5.341, -6.929], [1.227, 1.787, -6.923], [3.802, 5.337, -6.917], [5.01, 6.218, -6.912], [2.494, 6.226, -6.898], [2.517, 3.562, -5.674], [1.26, 4.448, -5.672], [5.037, 3.562, -5.666], [3.777, 4.447, -5.664], [3.78, 0.892, -5.662], [0.004, 7.122, -5.662], [1.26, 0.893, -5.662], [2.519, 0.002, -5.654], [2.518, 2.672, -4.411], [0.001, 2.671, -4.406], [1.26, 5.34, -4.409], [1.26, 1.782, -4.406], [3.777, 5.341, -4.405], [3.778, 1.782, -4.406], [5.036, 6.231, -4.405], [2.518, 6.232, -4.402], [0.0, 0.0, -3.147], [3.777, 4.451, -3.147], [0.0, 3.561, -3.147], [3.777, 0.89, -3.147], [2.518, 0.0, -3.147], [1.259, 4.451, -3.147], [2.518, 3.561, -3.147], [1.259, 0.89, -3.147], [1.259, 1.78, -1.888], [0.0, 6.231, -1.888], [1.259, 5.341, -1.888], [0.0, 2.67, -1.888], [3.777, 1.78, -1.888], [2.518, 6.231, -1.888], [3.777, 5.341, -1.888], [2.518, 2.67, -1.888], [2.518, 3.561, -0.629], [1.259, 0.89, -0.629], [2.518, 0.0, -0.629], [1.259, 4.451, -0.629], [0.0, 3.561, -0.629], [3.777, 0.89, -0.629], [0.0, 0.0, -0.629], [3.777, 4.451, -0.629], [3.777, 5.341, 0.629], [2.518, 2.67, 0.629], [3.777, 1.78, 0.629], [2.518, 6.231, 0.629], [1.259, 5.341, 0.629], [0.0, 2.67, 0.629], [1.259, 1.78, 0.629], [0.0, 6.231, 0.629], [0.0, 0.0, 1.888], [3.777, 4.451, 1.888], [0.0, 3.561, 1.888], [3.777, 0.89, 1.888], [2.518, 0.0, 1.888], [1.259, 4.451, 1.888], [2.518, 3.561, 1.888], [1.259, 0.89, 1.888], [1.259, 1.78, 3.147], [0.0, 6.231, 3.147], [1.259, 5.341, 3.147], [0.0, 2.67, 3.147], [3.777, 1.78, 3.147], [2.518, 6.231, 3.147], [3.777, 5.341, 3.147], [2.518, 2.67, 3.147], [2.518, 0.004, 4.399], [1.26, 4.449, 4.4], [5.037, -0.0, 4.403], [3.777, 4.447, 4.399], [2.518, 3.557, 4.412], [5.037, 3.558, 4.411], [3.779, 0.89, 4.411], [1.258, 0.893, 4.412], [2.52, 6.236, 5.645], [3.775, 5.331, 5.651], [1.261, 5.336, 5.648], [5.033, 6.229, 5.65], [2.519, 2.663, 5.681], [5.035, 2.662, 5.677], [1.259, 1.782, 5.685], [3.777, 1.781, 5.684], [3.778, 4.43, 6.903], [2.517, 0.015, 6.899], [5.035, 0.01, 6.904], [1.258, 4.433, 6.898], [2.517, 3.545, 6.943], [1.257, 0.899, 6.951], [0.001, 3.54, 6.943], [3.778, 0.898, 6.952], [2.523, 6.234, 8.098], [1.261, 5.351, 8.093], [3.766, 5.35, 8.1], [5.042, 6.217, 8.106], [2.51, 2.657, 8.272], [-0.009, 2.668, 8.274], [1.262, 1.79, 8.277], [3.784, 1.782, 8.284], [1.227, 4.512, 9.33], [3.722, 4.504, 9.334], [2.556, 7.054, 9.357], [0.053, 7.053, 9.352], [2.478, 3.626, 9.478], [4.999, 3.674, 9.491], [1.285, 0.803, 9.507], [3.825, 0.777, 9.526], [2.623, 6.21, 10.513], [3.547, 5.319, 10.515], [1.174, 5.374, 10.508], [0.196, 6.234, 10.532], [4.997, 3.286, 10.873], [2.479, 3.248, 10.921], [1.242, 1.119, 10.935], [3.857, 1.094, 10.955], [3.766, 4.185, 12.202], [1.18, 4.176, 12.209], [2.533, 1.698, 12.21], [0.042, 0.199, 12.274], [2.498, 6.107, 13.65], [5.008, 2.488, 13.842], [5.011, 5.332, 14.533], [2.487, 3.399, 14.571], [1.262, 0.746, 15.374], [3.74, 0.745, 15.39], [2.493, 5.221, 16.253], [5.012, 3.52, 16.272], [2.494, 2.546, 17.115], [5.013, 6.125, 17.113], [5.017, 1.663, 17.938], [2.494, 7.016, 17.978], [1.234, 4.339, 18.826], [3.75, 4.336, 18.829], [2.498, 1.674, 19.71], [5.01, 7.001, 19.688], [2.489, 6.108, 20.569], [5.014, 2.532, 20.528], [5.007, 5.218, 21.382], [2.469, 3.484, 21.438], [1.255, 0.762, 22.307], [3.78, 0.74, 22.269]]}}], "run_times": ["structure search with the learned potential PET-MAD (170 atoms): 1,720 s on 16 vCPUs (AMD EPYC).", "r²SCAN relaxation in our DFT code (170 atoms): 1,687 s on 16 vCPUs (Intel Xeon).", "r²SCAN single point in our DFT code (170 atoms): 411 s on 16 vCPUs (AMD EPYC)."]}